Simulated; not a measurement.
{"formula": "Y2Co(SO4)2(TeO3)2", "space_group": "P-1", "property": "refractive index and optical absorption", "method": {"name": "r²SCAN+U by independent particles, moved to HSE06's gap, without excitons, local fields, phonons or spin–orbit coupling", "program": "dft", "known_error": "We have no test on magnets, and in our tests on 54 other crystals with direct gaps over 1.2 eV, it missed the refractive index measured below the gap by 3% on average."}, "notes": ["In a magnet one shift for all transitions is crude, and those within an ion's own shell, which colour many such crystals, are missing. If p, d or f levels of Te form a band edge, spin–orbit coupling mixes them, which can brighten a weak or forbidden transition, though not one that parity forbids, and can shrink the spread between polarisations.", "The onsets share the error of HSE06's gap. In our tests on 44 magnetic insulators of 3d metals, HSE06 missed the measured gap, mostly an edge of absorption, by 0.7 eV on average, and was usually too wide.", "Coordinates of k are in the reciprocal axes of the conventional cell.", "The remaining notes are on the crystal's structure and ground state.", "A crystal with this formula and space group has been made, but this one began from another, predicted structure, and needn't have the same arrangement of atoms.", "In our tests on oxides, the gap in r²SCAN with a U missed measured ones by 0.5 eV on average, and was about as often too wide as too narrow.", "r²SCAN+U can choose the wrong magnetic order, or give one to a crystal that really has none."], "caution": "The crystal's structure or ground state is in some doubt; see the notes after the results.", "structure": {"cell": {"a": 5.449, "b": 8.075, "c": 8.086, "alpha": 112.87, "beta": 96.01, "gamma": 107.41}, "sites": [["Y", "2i", 0.3409, 0.473, 0.2648], ["Co", "1a", 0, 0, 0], ["Te", "2i", 0.3719, 0.8515, 0.7365], ["S", "2i", 0.0788, 0.2689, 0.7788], ["O", "2i", 0.0418, 0.9186, 0.2162], ["O", "2i", 0.0547, 0.762, 0.8015], ["O", "2i", 0.1317, 0.6931, 0.3142], ["O", "2i", 0.2075, 0.4272, 0.9678], ["O", "2i", 0.2845, 0.2611, 0.673], ["O", "2i", 0.3697, 0.6089, 0.5737], ["O", "2i", 0.4018, 0.1625, 0.0788]], "relaxed_in": "r²SCAN+U (U = 2.3 eV on Co)", "starting_structure": "a calculated one from the Alexandria database"}, "values": {"refractive_index_at_long_wavelengths": 1.78, "electronic_permittivity": 3.18, "refractive_index_at_589_nm": 1.81, "refractive_index_at_589_nm_by_polarisation": {"at 28° from b": 1.75, "at 41° from a": 1.83, "at 49° from a": 1.85}, "birefringence_at_long_wavelengths": 0.091, "birefringence_at_589_nm": 0.102, "abbe_number": 42, "onset_of_direct_absorption_at_1_per_μm_eV": 5.04, "onset_above_band_gap_eV": 0.45, "onset_of_direct_absorption_at_10_per_μm_eV": 5.87, "direct_absorption_at_589_nm_per_μm": 0, "efficiency_of_an_ideal_solar_cell_0.5_μm_thick_by_direct_absorption_percent": 0.0}, "ground_state": {"method": "r²SCAN+U", "program": "dft", "energy_above_hull_meV_per_atom": 0, "magnetic_order": "ferromagnetic", "kind_of_order_is_decided_in_this_method": false}, "notes_on_the_results": {"notes": ["Every transition is moved up by 1.01 eV, which makes the least direct gap 4.73 eV, as in HSE06. The band gap in HSE06 is 4.59 eV, and without phonons nothing is absorbed between the two.", "The transition across r²SCAN+U's least direct gap, at a point near k = (0.33, −0.2, 0.27), is forbidden or nearly so: its Kane energy 2|p|²/m is under 0.01 eV. The first transition at that point whose mean Kane energy is 1 eV or more lies 1.49 eV higher.", "Direct absorption that is under 1 per μm, but can still matter in a thick piece, begins at the least direct gap of 4.73 eV.", "Some polarisation reaches 1 per μm at 5.00 eV, and at 5.64 eV all of them do, a spread of 0.64 eV. The first polarisation lies at 51° from c and the last at 25° from b, 59° apart. In between, the strongest absorption falls back to 1.7 per μm, at 5.22 eV.", "Up to 12 eV, the mean ε₂, smoothed by 0.1 eV, has peaks of 2.9 at 6.8 eV, 2.9 at 8.2 eV and 3.8 at 11.3 eV.", "The remaining notes are on the crystal's structure and ground state.", "The magnetic order is undecided, since the lowest states are too close to rank with confidence.", "The gap depends on the order: in r²SCAN+U and on the same k-points, another state, with opposed spins and no net moment, has a gap that is 0.11 eV wider."]}, "run_times": {"this_property": ["HSE06 single point with band energies (21 atoms, 24 k-points, bands at 7 k-points, spin-polarised): 69 s on 16 vCPUs (AMD EPYC).", "r²SCAN+U single point with independent-particle optics (21 atoms, 160 k-points, 165 bands, k·p interpolation between the k-points, spin-polarised): 1.8 min on 16 vCPUs (AMD EPYC).", "r²SCAN+U single point with independent-particle optics (21 atoms, 160 k-points, 1 k-point for the optics, 52 empty bands, spin-polarised): 2.9 min on 16 vCPUs (AMD EPYC).", "Together these used 92 vCPU-minutes."]}}